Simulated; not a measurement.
{"formula": "CdSe", "space_group": "P6_3mc", "property": "relaxed structure and ground state", "method": {"name": "r²SCAN+rVV10", "program": "dft", "in_general": "The crystal is relaxed with density functional theory in a plane-wave PAW code, using r²SCAN+rVV10, with spin. That is r²SCAN, a meta-GGA functional, with the nonlocal rVV10 term for dispersion forces. DFT starts from a learned potential's guess (PET-MAD or PET-OMat) where that lies near the starting structure, and from the starting structure too where the guess goes far. A few collinear magnetic orders are tried wherever a moment survives, and the relaxation keeps the starting symmetry unless such an order lowers it. All this is at 0 K, for perfectly ordered crystals, without zero-point energy, spin–orbit coupling or a Hubbard U."}, "values": {"volume_Å3_per_atom": 28.42, "density_g_per_cm3": 5.59, "formation_energy_eV_per_atom": -0.726, "cohesive_energy_eV_per_atom": 2.74, "band_gap_eV": 1.09, "least_direct_gap_eV": 1.09, "magnetic_order": "none"}, "structure": {"cell": {"a": 4.317, "c": 7.041}, "sites": [["Cd", "2b", "1/3", "2/3", 0], ["Se", "2b", "1/3", "2/3", 0.3759]], "relaxed_in": "r²SCAN+rVV10", "starting_structure": "a measured one from the Crystallography Open Database", "before_relaxation": {"space_group": "P6_3mc", "cell": {"a": 4.299, "c": 7.01}, "sites": [["Cd", "2b", "1/3", "2/3", 0], ["Se", "2b", "1/3", "2/3", 0.3768]]}}, "measured": ["Measured at an unlisted temperature: a = 4.299 Å and c = 7.010 Å (Freeman et al., Acta Crystallographica A, 1977; COD 9016056). The relaxed volume is 1.3% larger. In the measured cell, the relaxed fractional coordinates put every atom within 0.01 Å of its measured place."], "notes_on_the_results": {"notes": ["Relaxed CdSe: space group P6_3mc, 4 atoms in the primitive cell, 28.42 Å³ per atom, 5.59 g/cm³", "Neighbours: Cd has 4 Se (3 at 2.64 and 1 at 2.65 Å) [CdSe₄ tetrahedron]. Se has 4 Cd (3 at 2.64 and 1 at 2.65 Å).", "Formation energy: −0.726 eV per atom, from hcp Cd (space group P6_3/mmc) and trigonal Se (space group P3_121).", "Magnetism: no moments survive from a start with parallel spins.", "Band gap (r²SCAN+rVV10): 1.09 eV, direct, at Γ."]}, "run_times": {"this_calculation": ["r²SCAN+rVV10 single point, 2 runs (4 atoms): 7 s (486 k-points) and 16 s (108 k-points, spin-polarised) on 4 vCPUs (Intel Xeon).", "r²SCAN+rVV10 relaxation (4 atoms, 108 k-points, 4 steps): 16 s on 4 vCPUs (Intel Xeon).", "r²SCAN+rVV10 single point with band energies, 2 runs (4 atoms, 108 k-points): 5 s (bands at 3 k-points) and 8 s (bands at 64 k-points) on 4 vCPUs (Intel Xeon).", "Together these used 3.5 vCPU-minutes."]}}